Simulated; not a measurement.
{"title": "A matched pair for the selective deposition of Mo: MoCl₅, with BuSH as the inhibitor, on Mo(110) and on hydroxylated Si₃N₄", "precursor": "MoCl₅ [molybdenum pentachloride]", "inhibitor": "BuSH [butanethiol]", "co-reactant": "H₂ [hydrogen]", "series": ["Selective deposition: MoCl₅ [molybdenum pentachloride], after each inhibitor, on two surfaces. The first is bare Mo(110), and the second is β-Si₃N₄(0001) with 6.0 OH and 6.0 NH per nm²", "Selective deposition: MoCl₅ [molybdenum pentachloride], after BuSH [butanethiol], on two surfaces. The first is bare Mo(110), and the second is each member in turn"], "method": "Plane-wave PAW DFT, on periodic slabs. Learned potentials quenched any glass and proposed the poses and paths, and r²SCAN+rVV10 refined the lowest, so it gives the structures, bond lengths and charges. The other functionals' energies are single points on those structures, with hybrids only where the slab has a gap. A lower pose or path may exist, and only a few sorts of first reaction were searched. On a layer those were up to three sorts at what is left of the surface, and one attack on the inhibitor.", "known_errors": "Such calculations failed our test of whether they predict a measured selectivity. A kinetic rule, which we fixed beforehand, turned their energies into a call of growth on one surface, on the other, or with no selectivity. It was right for 22 of 50 published cases (44%), where always saying “no selectivity” is right for 25. Of the 25 selective cases it got 6 and had 3 backwards, and it called 9 of the other 25 selective. Where all the functionals agreed it was right for 19 of 38. On 24 further cases it got 11, as does that same guess. This tests the slabs, the energies and that rule together, and says nothing of any one energy's accuracy. The simpler comparisons of rates that are given here weren't tested themselves, and neither they nor the methods' agreement should be read as a forecast of whether or where a film grows. Each surface is one small, ideal patch, which is taken to stay as it is. A rate is that of the most reactive site that was found, however scarce, so a face with few such sites can seem as reactive as one with many. Steps, grain boundaries, dirt, later reactions, the precursor's decomposition in the gas and the growth of nuclei are left out, so a ratio of first steps' rates isn't a film's selectivity. This method's transition states missed our check against measurements: r²SCAN+rVV10 put 18 of 19, mostly of small molecules on silicon and metals, lower against the gas than experiments do, and was off by 0.38 eV on average (76% of their mean size, or 3.7 decades in a rate at 250 °C), and rev-vdW-DF2 by 0.30 eV (59%). A second check judged r²SCAN+rVV10's mean errors by pass marks that we fixed beforehand. Its measurements are mostly of small molecules, and its desorptions mostly of weakly bound ones, near 200 K. The 55 free-energy barriers to desorption from metals were 22% off, mostly too high, which passes, but is no better than guessing one value for all (rev-vdW-DF2 was 30% off, mostly too low, and misses). Without Au and Ag r²SCAN+rVV10's error is 32%, which would miss. The 31 on bare oxides and graphite were 18% off, which passes (rev-vdW-DF2 was 29% off, and misses). The 20 prefactors of desorption were 1.5 decades off, mostly too high, which only just passes, but is no better than guessing one value for all. The 16 free-energy barriers to a first reaction on metals were 26% off, mostly too low, which misses (rev-vdW-DF2 was 26% off, mostly too low, and misses). The 14 free-energy barriers to a layer's decomposition on metals were 51% off, mostly too high, which misses, and is no better than guessing one value for all (rev-vdW-DF2 was 50% off, and misses). The worst was four times too high, in a perfect layer that left its fragments no free site, and 3 more layers gave no value. The 10 chances that a precursor reacts at a collision were 4.2 decades off, too high in 8, which misses, and is no better than guessing one value for all (rev-vdW-DF2 was 4.0 decades off, too high in 8, and misses). About half of those references are our estimates from the dose that saturates a face, whereas the calculation is for its best site. The 12 chances that H₂ or CH₄ reacts at a collision with a metal were 1.6 decades off, too high in 12, which passes (rev-vdW-DF2 was 1.0 decades off, too high in 10, and passes). The 43 full layers' densities were 27% off, which misses. On metals the outcome was right for 42 of 43 molecules that react on heating, and 18 of 27 that leave whole, which misses. Another 5 of its slowest cases hadn't ended. No rate was checked for a precursor of Mo, Ru or Hf, on a native oxide, or for any precursor on a layer. The hydroxylated Si₃N₄ slab isn't in its lowest form. The values here count from the slab as it was prepared, unless they say otherwise.", "definitions": "Energies are electronic ones, in eV, with no zero-point term. A binding energy, a top and a reaction energy count from the surface and the molecule apart, and are negative where they lie lower. A reaction's top is its highest saddle, or what stands in for one, and its products may lie higher still. Its barrier is that top above the whole molecule's bound state, as it's given. No barrier was searched between that state and the gas or a path's start, so the desorption barrier is taken as the binding's size. A reaction's values are those of the site where its path was followed, and its product may lie lower at another. A table of the fastest reaction's rates takes each method's own fastest at each temperature. But on a layer each reaction's way in from the gas was followed too, and gives the top where it's the harder step. A layer's loss counts from the intact layer, with any co-reactant apart. It's that of one of the better-held molecules, so a weaker one may go sooner, and the last ones later. A method that has no value for it is given r²SCAN+rVV10's in the fates. Those and the uptakes are a freshly dosed layer's, before any co-reactant. A star marks what is bound to the surface, and ·H a molecule or ligand that has taken up a hydrogen.", "rates": {"about": "Rates are by transition-state theory, from each named method's energies on r²SCAN+rVV10's structures, with a value for each temperature. The spread is the range of the methods' logarithms. rev-vdW-DF2 and optB88-vdW are close kin, so their agreement shows little. Gases are ideal, with their translation, rigid rotation, symmetry number and spin. Calculated vibrations are r²SCAN+rVV10's harmonic ones, of the whole molecule and of the surface's light atoms that it engages. A small imaginary one counts as real, and any under 50 cm⁻¹ is raised to that. Vibrations from the clean face are r²SCAN+rVV10's harmonic ones for the same sort of state without the inhibitor, so they leave out any entropy that crowding takes. Estimated vibrations come from a rule of ours, which turns a gas's rigid motions into soft vibrations and is fitted to calculated ones, so their prefactors are only typical ones. On 919 calculated states, most of them outside that fit, it misses the free energy's thermal part by 12% on average (about 13-fold in a rate at 280 °C), and by far more with bulky ligands, so it's shifted to match a like calculated state where there is one. Every site is taken to cover 0.2 nm², to match the calculated one, to ignore its neighbours and to trap each molecule that strikes it while it's empty. Desorption follows from that by detailed balance. “At once” marks a constant over kT/h, about 10¹³ s⁻¹, where this theory fails and no spread is given. A reaction's rate is how fast an unreacted site is converted for good, if that were its only reaction. A product can fall back until its by-product leaves, or until a further step uses it up, which is assumed to take a second. Only the time that a site spends unreacted is counted, unless a reaction's note says otherwise, so a rate can exceed that step's. A reaction with no barrier, whose product lies below the bound molecule, is taken straight from the gas, with no wait as that molecule, so its rate is an upper limit. A layer's group that leaves as a molecule counts as lost only once it's in the gas. An H atom that splits off an arriving molecule on a metal is assumed not to return. The rate includes the wait for a molecule, so it can't exceed the collisions, and methods that all reach that limit may still differ on the barrier. Tunnelling, other conformers and a weakly bound molecule's free gliding are left out, so the spread isn't the whole error. These are single steps on an ideal face, and not rates of growth.", "celsius": [250, 400, 550], "pressures_Pa": {"precursor": 10, "inhibitor": 100, "co-reactant": 100}}, "surfaces": {"Mo(110)": {"is": "bare Mo(110)", "work_function_eV": {"r²SCAN+rVV10": 4.74}}, "hydroxylated Si₃N₄": {"is": "β-Si₃N₄(0001) with 6.0 OH and 6.0 NH per nm²", "note": "The crystal's own narrow channels run straight through the slab, to its held back. Its lowest empty level lies at its back.", "slab's_band_edges_from_the_vacuum_eV": {"r²SCAN+rVV10": {"highest_filled": -6.61, "lowest_empty": -1.92}, "HSE06-D3(BJ)": {"highest_filled": -7.25, "lowest_empty": -2.17}}}}, "precursor_on_the_clean_surfaces": {"Mo(110)": {"cell": "1.12 nm², 64 atoms before the gas, 3×3 k-points and 510 eV", "doubts": ["Some of these results are doubtful; see the notes after them."], "whole_molecule": {"held_by": "4 bonds between its Mo and the face's Mo and 8 bonds between its Cl and the face's Mo", "shortest_distances_Å": {"its Mo to the face's Mo": 2.58, "its Cl to the face's Mo": 2.41}, "its_most_stretched_bond": "Mo–Cl, by 16%", "bader_charge_of_the_bound_molecule_e": -1.8, "binding_energy_eV": {"r²SCAN+rVV10": -6.78, "rev-vdW-DF2": -6.31, "optB88-vdW": -6.23, "spread": "0.55 eV (8%)"}, "vibrations": "calculated", "desorption": {"log10_prefactor_per_second_at_400_C": 17.4, "log10_rate_constant_per_second": {"r²SCAN+rVV10": [-46.6, -32.3, -23.3], "rev-vdW-DF2": [-42.0, -28.8, -20.4], "optB88-vdW": [-41.3, -28.2, -19.9], "spread": [5.3, 4.1, 3.4]}}}, "fastest_reaction_by_r²SCAN+rVV10_at_400_C": {"equation": "MoCl₅ → MoCl₄* + Cl*", "doubts": ["Some of these results are doubtful; see the notes after them."], "sort": "scission of its Mo–Cl bond", "bader_charge_of_the_gas's_atoms_at_its_end_e": -2.19, "reaction_energy_eV": {"r²SCAN+rVV10": -7.56, "rev-vdW-DF2": -6.98, "optB88-vdW": -6.85, "spread": "0.71 eV (9%)"}, "vibrations": "calculated", "notes_on_the_results": {"doubts": ["No barrier was found on the path to its product, so its rate is an upper limit."]}}, "notes_on_the_results": {"doubts": ["The search for poses also met a reacted state (MoCl₅ → MoCl₃* + Cl* + Cl*) at about -7.7 eV in r²SCAN+rVV10, below the bound molecule and every product on the surface that is given. No path to it is given, so the molecule may be held more firmly than these values and rates suggest."]}}, "hydroxylated Si₃N₄": {"cell": "1.50 nm², 150 atoms before the gas, 1×1 k-points and 540 eV", "doubts": ["Some of these results are doubtful; see the notes after them."], "whole_molecule": {"held_by": "1 bond between its Mo and the face's O and 5 hydrogen bonds between its Cl and the face's H", "shortest_distances_Å": {"its Mo to the face's O": 1.87, "its Cl to the face's H": 2.06}, "its_most_stretched_bond": "Mo–Cl, by 9%", "bader_charge_of_the_bound_molecule_e": -0.36, "binding_energy_eV": {"r²SCAN+rVV10": -1.74, "rev-vdW-DF2": -1.49, "optB88-vdW": -1.75, "HSE06-D3(BJ)": -1.89, "spread": "0.40 eV (23%)"}, "vibrations": "calculated", "desorption": {"log10_prefactor_per_second_at_400_C": 18.0, "log10_rate_constant_per_second": {"r²SCAN+rVV10": [2.3, 5.9, 8.1], "rev-vdW-DF2": [4.8, 7.8, 9.6], "optB88-vdW": [2.3, 5.8, 8.0], "HSE06-D3(BJ)": [1.0, 4.8, 7.2], "spread": [3.8, 3.0, 2.4]}}}, "fastest_reaction_by_r²SCAN+rVV10_at_400_C": {"equation": "O–H* + MoCl₅ → O–MoCl₄* + HCl", "doubts": ["Its top is the highest structure on the lowest way through all that DFT's search calculated, and may be no true saddle.", "Some of these results are doubtful; see the notes after them."], "sort": "exchange of its Cl with the face's O–H", "lengths_at_its_top_Å": {"O–H, parting": 3.96, "H–Cl, forming": 1.48, "Mo–O, forming": 1.82}, "reaction_energy_with_the_by_product_in_the_gas_eV": {"r²SCAN+rVV10": -0.41, "rev-vdW-DF2": -0.28, "optB88-vdW": -0.49, "HSE06-D3(BJ)": -0.63, "spread": "0.35 eV (85%)"}, "desorption_barrier_of_the_by_product_eV": {"r²SCAN+rVV10": 0.38, "rev-vdW-DF2": 0.35, "optB88-vdW": 0.4, "HSE06-D3(BJ)": 0.4, "spread": "0.05 eV (13%)"}, "vibrations": "calculated", "log10_prefactor_per_second_at_400_C": 13.7, "notes_on_the_results": {"doubts": ["An approximate top stands in for its transition state, so its rate is rough."]}}, "notes_on_the_results": {"doubts": ["2 of the face's protons moved to, or well towards, another atom under the bound molecule. The binding includes that, and no barrier to it was searched for."]}}}, "inhibitor_on_the_clean_surfaces": {"Mo(110)": {"cell": "1.12 nm², 64 atoms before the gas, 3×3 k-points and 510 eV", "whole_molecule": {"held_by": "2 bonds between its S and the face's Mo", "shortest_distances_Å": {"its S to the face's Mo": 2.42}, "bader_charge_of_the_bound_molecule_e": -0.24, "binding_energy_eV": {"r²SCAN+rVV10": -2.05, "rev-vdW-DF2": -1.85, "optB88-vdW": -1.84, "spread": "0.21 eV (10%)"}, "vibrations": "calculated", "desorption": {"log10_prefactor_per_second_at_400_C": 17.8, "log10_rate_constant_per_second": {"r²SCAN+rVV10": [-0.9, 3.3, 5.9], "rev-vdW-DF2": [1.0, 4.8, 7.1], "optB88-vdW": [1.1, 4.9, 7.2], "spread": [2.0, 1.6, 1.3]}}}, "fastest_reaction_by_r²SCAN+rVV10_at_400_C": {"equation": "BuSH → C₄H₉S* + H*", "sort": "a reaction in which its S–H bond parts", "lengths_at_its_top_Å": {"S–H, parting": 1.41}, "bader_charge_of_the_gas's_atoms_at_its_end_e": -1.1, "reaction_energy_eV": {"r²SCAN+rVV10": -3.77, "rev-vdW-DF2": -3.44, "optB88-vdW": -3.4, "spread": "0.37 eV (10%)"}, "vibrations": "calculated and estimated", "log10_prefactor_per_second_at_400_C": 12.4}, "other_reactions": [{"equation": "BuSH → SBu* + H*, by S–H scission", "r²SCAN+rVV10": {"reaction_energy_eV": -3.78}}, {"equation": "BuSH → C₄H₉S* + H*, by C–H scission", "r²SCAN+rVV10": {"reaction_energy_eV": -2.39}}]}, "hydroxylated Si₃N₄": {"cell": "1.50 nm², 150 atoms before the gas, 1×1 k-points and 540 eV", "whole_molecule": {"held_by": "1 hydrogen bond between its S and the face's H", "shortest_distances_Å": {"its S to the face's H": 2.36}, "bader_charge_of_the_bound_molecule_e": 0.05, "binding_energy_eV": {"r²SCAN+rVV10": -0.62, "rev-vdW-DF2": -0.54, "optB88-vdW": -0.71, "HSE06-D3(BJ)": -0.64, "ωB97M-V": -0.65, "spread": "0.17 eV (27%)"}, "vibrations": "calculated", "desorption": {"log10_rate_constant_per_second": {"r²SCAN+rVV10": [12.1, "at once", "at once"], "rev-vdW-DF2": [12.9, "at once", "at once"], "optB88-vdW": [11.2, 12.5, "at once"], "HSE06-D3(BJ)": [11.9, 13.0, "at once"], "ωB97M-V": [11.9, 13.0, "at once"], "spread": [1.7, null, null]}}}, "fastest_reaction_by_r²SCAN+rVV10_at_400_C": {"equation": "OH* + BuSH → SBu* + H₂O", "sort": "condensation of its S–H with the face's O–H group", "lengths_at_its_top_Å": {"S–H, parting": 1.95, "Si–O, parting": 1.85, "H–O, forming": 1.02, "Si–S, forming": 2.78}, "reaction_energy_with_the_by_product_in_the_gas_eV": {"r²SCAN+rVV10": 0.8, "rev-vdW-DF2": 0.76, "optB88-vdW": 0.66, "HSE06-D3(BJ)": 0.6, "ωB97M-V": 0.73, "spread": "0.20 eV (25%)"}, "the_same_with_the_product_settled_to_a_lower_form_which_the_rates_do_not_use_eV": {"r²SCAN+rVV10": 0.4, "rev-vdW-DF2": 0.33, "optB88-vdW": 0.26, "HSE06-D3(BJ)": 0.19, "ωB97M-V": 0.34, "spread": "0.21 eV (53%)"}, "desorption_barrier_of_the_by_product_eV": {"r²SCAN+rVV10": 0.49, "rev-vdW-DF2": 0.44, "optB88-vdW": 0.48, "HSE06-D3(BJ)": 0.43, "ωB97M-V": 0.43, "spread": "0.06 eV (12%)"}, "vibrations": "calculated", "log10_prefactor_per_second_at_400_C": 11.1}, "other_reactions": [{"equation": "BuSH → SBu* + H*, by S–H scission, opening one of the face's Si–N bonds", "doubts": ["Some of these results are doubtful; see the notes after them."], "r²SCAN+rVV10": {"reaction_energy_eV": 1.03}, "notes_on_the_results": {"doubts": ["At 400 °C its product mostly falls back.", "A stretch of its way has no located saddle, and a higher one may lie there.", "One of its bonds parts where no saddle was located, so its saddle is that of another stage.", "A path with a saddle 0.13 eV lower was passed over, for its poorer product or its other stages."]}}]}}, "inhibitor_layers": {"Mo(110)": {"form": "a layer of C₄H₉S from BuSH, held by S–Mo bonds (BuSH → C₄H₉S* + ½ H₂)", "molecules_in_the_cell": 9, "molecules_per_nm2": 5.9, "height_Å": 7.8, "bonds_to_the_face": {"S–Mo": {"for_each_molecule": 3.0, "mean_Å": 2.52}}, "share_of_the_face_hidden_from_above": 1.0, "widest_opening_from_above_Å": 0.0, "widest_opening_with_one_missing_Å": 0.5, "energy_of_adding_the_first_eV": {"r²SCAN+rVV10": -3.02, "rev-vdW-DF2": -2.81, "optB88-vdW": -2.8, "spread": "0.22 eV (7%)"}, "loss_by_heat": {"equation": "C₄H₉S* → C₄H₉* + S*", "doubts": ["Some of these results are doubtful; see the notes after them."], "reaction_energy_eV": {"r²SCAN+rVV10": -0.21, "rev-vdW-DF2": -0.24, "optB88-vdW": -0.14, "spread": "0.10 eV (48%)"}, "vibrations": "calculated and estimated", "notes_on_the_results": {"doubts": ["By r²SCAN+rVV10 at 400 °C its product mostly falls back, so its rate of crossing is an upper limit on its decomposing by this path.", "In C₄H₉S* → C₄H₉* + S* nothing was followed to the gas. Its products were reached by no joined path, and may still lie far above their lowest places. So the molecule may decompose nearly as fast as it crosses that top.", "Its reaction energy is that of a lower form of the product, to which no way was calculated.", "The layer is crowded, in that its weakest molecule gains 0.7 eV less than a lone one in r²SCAN+rVV10. Any one molecule's loss can relieve that, so a fast loss may only thin the layer."]}}, "loss_by_H₂": {"equation": "C₄H₉S* + H₂ → BuSH + H*", "doubts": ["Some of these results are doubtful; see the notes after them."], "reaction_energy_with_the_by_product_in_the_gas_eV": {"r²SCAN+rVV10": 1.88, "rev-vdW-DF2": 1.78, "optB88-vdW": 2.0, "spread": "0.22 eV (12%)"}, "vibrations": "calculated", "log10_rate_per_molecule_per_second": {"r²SCAN+rVV10": [-10.2, -4.6, -2.1], "rev-vdW-DF2": [-7.8, -3.8, -1.6], "optB88-vdW": [-9.7, -5.4, -2.9], "spread": [2.4, 1.6, 1.3]}, "notes_on_the_results": {"doubts": ["Its saddle is that of one stage of the reaction, and wasn't joined to the reactants and the product, so a higher one may lie on the way.", "The saddle relaxes back to a split H₂, whose energy is known only in r²SCAN+rVV10. The other methods' rates shift that by their median difference in 35 like losses on this face.", "This is of H₂'s binding. No bound state of the whole molecule was found.", "The layer is crowded, in that its weakest molecule gains 0.7 eV less than a lone one in r²SCAN+rVV10. Any one molecule's loss can relieve that, so a fast loss may only thin the layer."]}}}, "hydroxylated Si₃N₄": {"no_layer": "No layer was built, since by r²SCAN+rVV10 the whole molecule leaves within a second even at 100 °C, and no reaction that was found would leave a lasting product within an hour at 1 kPa and up to 400 °C."}}, "precursor_on_a_full_layer": {"Mo(110)": {"note": "These take the layer as given, though r²SCAN+rVV10 doesn't show it to stay at 250 or 400 or 550 °C.", "cell": "1.54 nm², with 214 atoms in the slab and its layer, 2×2 k-points and a cutoff of 510 eV", "doubts": ["Some of these results are doubtful; see the notes after them."], "whole_molecule": {"held_by": "the charge that it has traded with the surface, with no bond or hydrogen bond, going by distances", "shortest_distances_Å": {"its Mo to an inhibitor's H": 2.75}, "height_of_its_Mo_above_the_undisturbed_layer's_highest_heavy_atom_Å": 2.9, "bader_charge_of_the_bound_molecule_e": -0.74, "binding_energy_eV": {"r²SCAN+rVV10": -1.75, "rev-vdW-DF2": -1.33, "optB88-vdW": -1.53, "spread": "0.42 eV (24%)"}, "vibrations": "estimated", "desorption": {"log10_prefactor_per_second_at_400_C": 16.8, "log10_rate_constant_per_second": {"r²SCAN+rVV10": [1.4, 4.8, 7.0], "rev-vdW-DF2": [5.4, 8.0, 9.6], "optB88-vdW": [3.5, 6.5, 8.4], "spread": [4.0, 3.2, 2.6]}}}, "notes_on_the_results": {"doubts": ["The whole precursor binds more strongly once it has entered between the inhibitors, which is listed as a reaction.", "The bound precursor is partly or wholly an ion, with no bond to the face or the layer. Such ions repel, so this binding holds only for about one to a cell, and doesn't show that they would fill the sites. No hybrid checked that transfer of charge, which semilocal functionals tend to overstate."]}}}, "precursor_on_a_layer_with_one_molecule_missing": {"Mo(110)": {"note": "These take the layer as given, though r²SCAN+rVV10 doesn't show it to stay at 250 or 400 or 550 °C.", "cell": "1.54 nm², with 200 atoms in the slab and its layer, 2×2 k-points and a cutoff of 510 eV", "doubts": ["Some of these results are doubtful; see the notes after them."], "not_searched": ["The products of scission of its Mo–Cl bond didn't keep their bonds as DFT relaxed them."], "whole_molecule": {"held_by": "the charge that it has traded with the surface, with no bond or hydrogen bond, going by distances", "shortest_distances_Å": {"its Cl to an inhibitor's H": 2.59}, "height_of_its_Mo_above_the_undisturbed_layer's_highest_heavy_atom_Å": 1.5, "bader_charge_of_the_bound_molecule_e": -0.89, "binding_energy_eV": {"r²SCAN+rVV10": -2.23, "rev-vdW-DF2": -1.7, "optB88-vdW": -1.92, "spread": "0.53 eV (24%)"}, "vibrations": "estimated", "desorption": {"log10_prefactor_per_second_at_400_C": 16.8, "log10_rate_constant_per_second": {"r²SCAN+rVV10": [-3.3, 1.2, 4.1], "rev-vdW-DF2": [1.8, 5.2, 7.3], "optB88-vdW": [-0.2, 3.6, 6.0], "spread": [5.1, 4.0, 3.2]}}}, "fastest_reaction_by_r²SCAN+rVV10_at_400_C": {"doubts": ["Some of these results are doubtful; see the notes after them."], "sort": "an attack at the S that anchors the inhibitor, with a ligand going to the face's Mo", "reaction_energy_eV": {"r²SCAN+rVV10": -4.33, "rev-vdW-DF2": -4.27, "optB88-vdW": -4.29, "spread": "0.06 eV (1%)"}, "vibrations": "estimated", "log10_prefactor_per_second_at_400_C": 12.2, "notes_on_the_results": {"doubts": ["A constrained structure stands in for its transition state, so its rate is rough.", "Its top is a structure with the whole precursor held where its way in between the inhibitors was hardest in the learned potential. That top, and so the barrier, are those of getting in between the inhibitors, and not of the change in bonds.", "The surface without what leaves was built afresh from the undisturbed layer, which gave a lower form than the search's own. No path to that form was searched.", "Other bonds changed too, or an inhibitor was pushed up, and the energies include that."]}}, "notes_on_the_results": {"doubts": ["The whole precursor binds more strongly once it has entered between the inhibitors, which is listed as a reaction.", "The bound precursor is partly or wholly an ion, with no bond to the face or the layer. Such ions repel, so this binding holds only for about one to a cell, and doesn't show that they would fill the sites. No hybrid checked that transfer of charge, which semilocal functionals tend to overstate."]}}}, "comparison": {"about": "These are calculated steps on ideal slabs, and no forecast of whether or where a film grows, even where the methods agree. A rule that we built on such steps called 22 of 50 published cases of selective deposition rightly (44%), where always saying “no selectivity” gets 25. What follows comes from the same states as the rates above. The precursor's uptake is how often an empty site gains it for at least a second. Where the bound molecule stays that long, every collision is assumed to count, less any that a calculated saddle before that state turns back. Otherwise it's the collisions times the chance of its likeliest reaction that leaves its central atom there. It has a range where a product can fall back or carry that atom off, or where the whole molecule, if it ignored its neighbours, would fill most sites but leaves within a second, as the further step that uses that state up takes a second or no time. Where r²SCAN+rVV10 has a by-product leave within that second, its calculated exit is the further step, and gives no range. By our own criterion the inhibitor stays where a lone molecule takes the layer's form within 100 s at 100 Pa, and then can't return to the gas within a second. A form that loses an H to a metal, or an acidic one to a bare metallic nitride's N or a metal's adsorbed O (whose hop to the metal is assumed), stays instead unless it's over 0.2 eV uphill in free energy, with that H adsorbed or gone as H₂ at 0.1 Pa, and always where we lack the H's energy. The layer is then taken to be complete, unless heat removes one of its molecules, or takes one over the top of a scission on a metal (other than a β hydrogen's), within a second, which may only thin it, and the precursor then has no rate. Nor has it where a form that wouldn't last crosses such a top, or loses one of two fragments other than H, sooner than it returns to the gas. Otherwise, where no form stays the surface is taken to be clean, though a few molecules may still break there, and where only another form does, whose layer wasn't calculated, the precursor has no rate. A layer is full by our own cut-off on what a further molecule gains, and a missing molecule's site is as it was before the inhibitor came. Further bonds, cross-links and reactions of a molecule's leftover ligands are left out, and only a few sorts of loss were searched. A form that has given off a by-product is assumed not to return, though on a hydroxylated oxide it might, by taking a neighbouring OH's proton.", "the_inhibitor's_fate": {"Mo(110)": {"r²SCAN+rVV10": ["thins or decomposes", "thins or decomposes", "thins or decomposes"], "rev-vdW-DF2": ["thins or decomposes", "thins or decomposes", "thins or decomposes"], "optB88-vdW": ["thins or decomposes", "thins or decomposes", "thins or decomposes"]}, "hydroxylated Si₃N₄": {"r²SCAN+rVV10": ["reacts too slowly to stay", "reacts too slowly to stay", "reacts too slowly to stay"], "rev-vdW-DF2": ["reacts too slowly to stay", "reacts too slowly to stay", "reacts too slowly to stay"], "optB88-vdW": ["reacts too slowly to stay", "reacts too slowly to stay", "reacts too slowly to stay"], "HSE06-D3(BJ)": ["reacts too slowly to stay", "reacts too slowly to stay", "reacts too slowly to stay"], "ωB97M-V": ["reacts too slowly to stay", "reacts too slowly to stay", "reacts too slowly to stay"]}}, "log10_of_the_precursor's_uptake_on_Mo(110)_over_that_on_hydroxylated Si₃N₄": {"without the inhibitor": {"r²SCAN+rVV10": [0.6, 1.4, 1.9], "rev-vdW-DF2": [1.7, 2.3, 2.7], "optB88-vdW": [0.2, 0.9, 1.5], "spread": [1.5, 1.4, 1.2]}}, "at_400_C": {"without the inhibitor": "By r²SCAN+rVV10, on Mo(110) the precursor binds by 6.8 eV and stays, and is assumed to be taken up at every collision, which is an upper limit, as any barrier on its way in is left out. On hydroxylated Si₃N₄ the precursor is taken up by reacting (O–H* + MoCl₅ → O–MoCl₄* + HCl), at very roughly 10^3 s⁻¹. On hydroxylated Si₃N₄ the top is approximate, so the rate is rough. Its calculated uptake is at least tenfold faster on Mo(110) by r²SCAN+rVV10 and rev-vdW-DF2, but within tenfold on the two by optB88-vdW. It's over 1 s⁻¹ on both by all 3 methods."}}, "run_times": {"about": "Measured hours of all the calculations that this pair draws on, most of which other records share. A card is a GPU.", "programs": ["dft", "dft", "PET-MAD-S 1.6.0", "simple-dftd3 1.7"], "r²SCAN+rVV10": {"core_hours": 1995.24}, "rev-vdW-DF2": {"core_hours": 299.42}, "optB88-vdW": {"core_hours": 254.39}, "HSE06-D3(BJ)": {"core_hours": 4.47, "card_hours": 0.09}, "ωB97M-V": {"core_hours": 0.24, "card_hours": 0.11}, "searches, and other runs": {"core_hours": 718.84, "card_hours": 0.26}}}